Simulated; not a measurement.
{"formula": "Be2C", "space_group": "Fm-3m", "property": "self-trapping of a carrier as a small polaron", "of": {"carrier": "hole"}, "method": {"name": "r²SCAN supercell at one k-point, searched from several distortions in PBEsol, with the carrier's self-interaction avoided by taking its energy from an orbital of the distorted, neutral cell and its forces from a run with a twentieth of it", "program": "VASP 6.6.1, with our DFT code for the permittivities", "known_error": "In 34 cases in oxides and halides, of which only three were free holes, it agreed with measurement on whether a carrier traps itself."}, "notes": ["A starting distortion around a single atom was calculated for C, and for no other element.", "The remaining notes are on the crystal's structure and ground state.", "The gap in r²SCAN is typically 20 to 30% too narrow, by our tests."], "values": {"trapping_energy_eV": 0.0}, "structure": {"cell": {"a": 4.321}, "sites": [["Be", "8c", 0.25, 0.25, 0.25], ["C", "4a", 0, 0, 0]], "relaxed_in": "r²SCAN", "starting_structure": "a measured one from the Crystallography Open Database"}, "ground_state": {"method": "r²SCAN", "program": "our DFT code", "energy_above_hull_meV_per_atom": 0, "magnetic_order": "none"}, "notes_on_the_results": {"notes": ["The supercell has 108 atoms, and its images lie 9.7 Å apart. In that cell, at one mean-value k-point, away from Γ, VASP relaxed one starting distortion with PBEsol, in which it never bound the hole, and then that one with r²SCAN. In r²SCAN, at that k-point, the undistorted cell's highest filled orbital is 86% on C and 14% on Be, counting only what lies within spheres about the atoms.", "No self-trapped hole was found. From the likeliest starting structure it spread too far to count as localised in both functionals, even when the forces that it exerts on the atoms were artificially increased. So the trapping energy is given as 0. A large polaron, wider than the cell, isn't ruled out."]}, "run_times": {"this_property": ["Our DFT code, r²SCAN single point (3 atoms, 432 k-points): 4 s on 4 vCPUs (AMD EPYC).", "Our DFT code, r²SCAN DFPT Γ-point phonons, permittivity and Born charges with their ground state (3 atoms, 432 k-points, further k-points of its own for the field's response): 6 s on 4 vCPUs (AMD EPYC)."]}}